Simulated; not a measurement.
{"series": "On SnF₄(001), SiL₄ hands one L to one Sn atom, and leaves with one of the surface's halogen atoms", "what_changes": "the ligand L", "about": "These values are gathered from the members' own records, and the series may have further members that aren't given here. A pair of members is compared in the methods that have both. The methods disagree on it if two put it in opposite orders, each by more than any stated margin, and it's otherwise too close to tell if one is within that margin. Signs are counted likewise. A percentage is null where the mean size is within the margin. Agreement between methods doesn't show that they're right.", "quantities": [{"quantity": "the adsorption energy, in eV", "methods_and_checks": ["A model of a step in thermal atomic layer etching. Materials and reagents are varied systematically, so this pair needn't be a known or workable etch. A star marks what is bound to the surface. Each gas is the one written molecule, though some would condense or form dimers, as those of Al and Ga do strongly. Plane-wave PAW DFT on slabs in the DFT code, with no zero-point terms. A learned potential proposed the structures, r²SCAN+rVV10 converged them, and any other method is a single point on those. This sort missed our check against the temperatures at which chlorosilanes begin to exchange Cl for F on fluoride powders, which tests only an order. Over 14 cases, the path's highest point over the free reagent in r²SCAN+rVV10 put 16 of 22 like pairs (73%) in the measured order, where the mark was 75% and chance gives 50%. No other reagent or sort of surface was tested. Si(CH₃)₄, which doesn't react, lay above SiCl₄ on 5 of the 5 fluorides that have both values, where the mark was 5 of 6. No single step's measured barrier was found. RPBE has no dispersion term, so can put a state that dispersion binds, as it does a large adsorbed molecule, far too high. The methods' agreement is therefore also counted without it. A search with twice the effort and another seed led DFT to a highest saddle or a product over 0.1 eV lower in 8 of 28 repeated cases (by up to 1.19 eV), and to another sort of outcome in 3. On bare oxides alone, it found a lower one in 4 of 7. "], "members": [{"member": "CH₃", "note": "F* + Si(CH₃)₄ → CH₃* + SiF(CH₃)₃.", "r²SCAN+rVV10": -0.32, "HSE06-D3(BJ)": -0.3, "rev-vdW-DF2": -0.24, "RPBE": 0.27}, {"member": "Cl", "note": "F* + SiCl₄ → Cl* + SiFCl₃.", "r²SCAN+rVV10": -0.36, "HSE06-D3(BJ)": -0.33, "rev-vdW-DF2": -0.23, "RPBE": 0.42, "ωB97M-V": -0.35}], "agreement": {"margin": 0.03, "all methods but RPBE": {"on_each_member's_sign": {"agree": 2, "disagree": 0}, "on_each_pair's_order": {"agree": 0, "disagree": 0, "too_close_to_tell": 1}}, "all methods": {"on_each_member's_sign": {"agree": 0, "disagree": 2}, "on_each_pair's_order": {"agree": 0, "disagree": 1}}, "HSE06-D3(BJ) against r²SCAN+rVV10": {"on_each_member's_sign": {"agree": 2, "disagree": 0}, "on_each_pair's_order": {"agree": 0, "disagree": 0, "too_close_to_tell": 1}, "mean_difference": 0.025, "mean_absolute_difference_as_percent_of_the_mean_size": 7.4, "mean_absolute_difference_in_changes_between_members_as_percent_of_their_mean_size": 25.0}, "rev-vdW-DF2 against r²SCAN+rVV10": {"on_each_member's_sign": {"agree": 2, "disagree": 0}, "on_each_pair's_order": {"agree": 0, "disagree": 0, "too_close_to_tell": 1}, "mean_difference": 0.105, "mean_absolute_difference_as_percent_of_the_mean_size": 30.9, "mean_absolute_difference_in_changes_between_members_as_percent_of_their_mean_size": 125.0}, "RPBE against r²SCAN+rVV10": {"on_each_member's_sign": {"agree": 0, "disagree": 2}, "on_each_pair's_order": {"agree": 0, "disagree": 1}, "mean_difference": 0.685, "mean_absolute_difference_as_percent_of_the_mean_size": 201.5, "mean_absolute_difference_in_changes_between_members_as_percent_of_their_mean_size": 475.0}}}, {"quantity": "the reaction energy, in eV", "methods_and_checks": ["A model of a step in thermal atomic layer etching. Materials and reagents are varied systematically, so this pair needn't be a known or workable etch. A star marks what is bound to the surface. Each gas is the one written molecule, though some would condense or form dimers, as those of Al and Ga do strongly. Plane-wave PAW DFT on slabs in the DFT code, with no zero-point terms. A learned potential proposed the structures, r²SCAN+rVV10 converged them, and any other method is a single point on those. This sort missed our check against the temperatures at which chlorosilanes begin to exchange Cl for F on fluoride powders, which tests only an order. Over 14 cases, the path's highest point over the free reagent in r²SCAN+rVV10 put 16 of 22 like pairs (73%) in the measured order, where the mark was 75% and chance gives 50%. No other reagent or sort of surface was tested. Si(CH₃)₄, which doesn't react, lay above SiCl₄ on 5 of the 5 fluorides that have both values, where the mark was 5 of 6. No single step's measured barrier was found. RPBE has no dispersion term, so can put a state that dispersion binds, as it does a large adsorbed molecule, far too high. The methods' agreement is therefore also counted without it. A search with twice the effort and another seed led DFT to a highest saddle or a product over 0.1 eV lower in 8 of 28 repeated cases (by up to 1.19 eV), and to another sort of outcome in 3. On bare oxides alone, it found a lower one in 4 of 7. "], "members": [{"member": "CH₃", "note": "F* + Si(CH₃)₄ → CH₃* + SiF(CH₃)₃.", "r²SCAN+rVV10": -1.53, "HSE06-D3(BJ)": -1.59, "rev-vdW-DF2": -1.56, "RPBE": -1.37, "ωB97M-V": -1.61}, {"member": "Cl", "note": "F* + SiCl₄ → Cl* + SiFCl₃.", "r²SCAN+rVV10": -0.84, "HSE06-D3(BJ)": -0.86, "rev-vdW-DF2": -0.81, "RPBE": -0.67, "ωB97M-V": -0.88}], "agreement": {"margin": 0.03, "all methods but RPBE": {"on_each_member's_sign": {"agree": 2, "disagree": 0}, "on_each_pair's_order": {"agree": 1, "disagree": 0}}, "all methods": {"on_each_member's_sign": {"agree": 2, "disagree": 0}, "on_each_pair's_order": {"agree": 1, "disagree": 0}}, "HSE06-D3(BJ) against r²SCAN+rVV10": {"on_each_member's_sign": {"agree": 2, "disagree": 0}, "on_each_pair's_order": {"agree": 1, "disagree": 0}, "mean_difference": -0.04, "mean_absolute_difference_as_percent_of_the_mean_size": 3.4, "mean_absolute_difference_in_changes_between_members_as_percent_of_their_mean_size": 5.8}, "rev-vdW-DF2 against r²SCAN+rVV10": {"on_each_member's_sign": {"agree": 2, "disagree": 0}, "on_each_pair's_order": {"agree": 1, "disagree": 0}, "mean_difference": 0.0, "mean_absolute_difference_as_percent_of_the_mean_size": 2.5, "mean_absolute_difference_in_changes_between_members_as_percent_of_their_mean_size": 8.7}, "ωB97M-V against r²SCAN+rVV10": {"on_each_member's_sign": {"agree": 2, "disagree": 0}, "on_each_pair's_order": {"agree": 1, "disagree": 0}, "mean_difference": -0.06, "mean_absolute_difference_as_percent_of_the_mean_size": 5.1, "mean_absolute_difference_in_changes_between_members_as_percent_of_their_mean_size": 5.8}, "RPBE against r²SCAN+rVV10": {"on_each_member's_sign": {"agree": 2, "disagree": 0}, "on_each_pair's_order": {"agree": 1, "disagree": 0}, "mean_difference": 0.165, "mean_absolute_difference_as_percent_of_the_mean_size": 13.9, "mean_absolute_difference_in_changes_between_members_as_percent_of_their_mean_size": 1.4}}}]}